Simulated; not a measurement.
{"formula": "BaSnF6", "space_group": "R-3", "property": "point defect", "of": {"defect": "Nd on Ba's site"}, "method": {"name": "HSE06 supercell at one k-point, with the atoms held where r²SCAN left them after a search in PBEsol, and corrected for its size, with the 4f electrons of Nd held in the core, as many as Nd³⁺ has", "program": "VASP 6.6.1, with our DFT code for the band gap and the permittivities, and pydefect 0.10.1 for the correction", "known_error": "This sort of defect wasn't checked systematically, but donors' levels deeper than 0.1 eV were 0.3 eV from measured ones on average, and anion vacancies' 0.5 eV; any level at which the 4f shell of Nd gains or loses an electron is missing, and so is any charge that needs one."}, "notes": ["Charges from +1 to −1 were calculated, in a supercell of 64 atoms whose images lie 9.9 Å apart. There, at one mean-value k-point, away from Γ, VASP relaxed eleven defect structures with PBEsol, and then, with r²SCAN, the best at each charge that the defect held. A relaxation stops, often at its first step in the second functional, once it is predicted to gain under 4 meV more in the first or 8 meV in the second, and that gain is counted. One that runs out of steps may have up to 50 meV left. The size correction (after Kumagai and Oba) uses a static permittivity of 8.5 to 8.6 by axis.", "VASP then ran HSE06 on three of the defect's structures and on the perfect cell, with the atoms held. Those are the states that were stable in r²SCAN or might become so, and the hybrid hasn't tested any other charge. The valence-band top is the perfect cell's highest level, moved by r²SCAN's step from its k-point to the true top, and the gap of 7.8 eV is HSE06's by our DFT code. These values leave out spin–orbit coupling, which hardly changes the ground state's gap.", "The 4f electrons of Nd are held in the core, so any band edge, level or trapping that they would bring is left out.", "This Nd has its usual valence at a charge of +1, so at −1 the last electrons may be trapped on the host's atoms beside it. Only the nearest neighbours are listed, so longer bonds may be left out.", "The remaining notes are on the crystal's structure and ground state.", "The gap of a halide in r²SCAN is typically 25 to 35% too narrow, by our tests."], "caution": "Some of these results are doubtful; see the notes after them.", "values": {"host_band_gap_eV": 7.85, "stable_charges": [1, -1], "transition_levels": [{"charges": "+1/-1", "above_valence_band_eV": 6.28, "below_conduction_band_eV": 1.57}]}, "structure": {"cell": {"a": 7.407, "c": 7.383}, "sites": [["Ba", "3a", 0, 0, 0], ["Sn", "3b", 0, 0, 0.5], ["F", "18f", 0.0669, 0.2346, 0.6657]], "relaxed_in": "r²SCAN", "starting_structure": "a calculated one from the Materials Project"}, "ground_state": {"method": "r²SCAN", "program": "our DFT code", "energy_above_hull_meV_per_atom": 0, "magnetic_order": "none"}, "notes_on_the_results": {"notes": ["As the Fermi level rises through the gap, the defect's charge goes from +1 to −1. (+1/−1) lies 6.28 eV above the valence-band top and 1.57 eV below the conduction-band bottom. It takes more than one electron at once (negative U), and there the charge 0 lies 0.55 eV higher.", "Counting from the valence-band top, the study from r²SCAN's energies, in the same gap, has (+1/0) at 5.68 eV; (0/−1) unsettled at 7.00 eV. That study's energy at a charge of 0 isn't plain r²SCAN's, whose self-interaction tends to spread a carrier. The trapped electron's energy is taken from its orbital, as calculated in the same structure without that carrier. Not all of that study's levels are settled.", "At a charge of +1, it has 12 F at 2.57 to 2.67 Å, where Ba had 12 F at 2.80 to 2.92 Å. At a charge of −1, it has 10 F at 2.27 to 3.11 Å, where Ba had 12 F at 2.80 to 2.92 Å (of which 2 F are now 3.15 to 3.20 Å away), and lies 0.3 Å off the site.", "At a charge of −1, HSE06 leaves a force of 0.7 eV/Å, net of any in the perfect cell, on an atom, so that state might gain up to some tenths of an eV by relaxing. With self-interaction taken out, the study in r²SCAN traps an electron 2.17 eV from the conduction-band bottom, at a charge of 0. Methods can differ by half an eV or more on such a carrier, even on one structure.", "HSE06 often makes so wide a gap too narrow, by a few tenths of an eV or, in the widest, by over 2 eV, so levels may lie further from one edge or both than is given, and one just inside the true gap may be missed."]}, "run_times": {"this_property": ["Our DFT code, r²SCAN single point (8 atoms, 81 k-points): 6 s on 4 vCPUs (AMD EPYC).", "Our DFT code, HSE06 single point (8 atoms, 54 k-points): 15 s on 16 vCPUs (AMD EPYC).", "Our DFT code, r²SCAN single point with band energies (8 atoms, 160 k-points, bands at 4 k-points): 7 s on 4 vCPUs (AMD EPYC).", "Our DFT code, r²SCAN DFPT Γ-point phonons, permittivity and Born charges with their ground state (8 atoms, 81 k-points, further k-points of its own for the field's response): 13 s on 16 vCPUs (AMD EPYC).", "pydefect, finite-size charge corrections, 16 runs: 2 to 4 s each on 4 vCPUs (Intel Xeon), summing to 43 s.", "Its runs, timed or not, include those on the perfect crystal, and the semilocal search for the defect's structures."]}}